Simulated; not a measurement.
{"formula": "SnTe", "space_group": "Fm-3m", "property": "an insulator's quasiparticle gap, as photoemission measures it", "method": {"name": "a repeat of G₀W₀, starting from the crystal as relaxed in r²SCAN", "program": "VASP 6.6.1", "settings": {"start": "r²SCAN"}, "as_run": ["G₀W₀ was repeated only on a coarser k-mesh and with the smaller bases, with no estimate of the repeat's own error. The corrections for finer meshes and for the largest basis are our DFT code's in both results, and are unchecked."], "by_quantity": ["band gap, least direct gap: G₀W₀ from r²SCAN"], "the_first_calculation_in_general": "One step of many-body perturbation theory corrects a starting functional's band edges for screened exchange and correlation. Excitons, phonons and spin–orbit coupling, which usually lower absorption edges, are left out. Started from r²SCAN it averaged 0.1 eV above 24 simple solids' measured gaps, and started from HSE06 0.3, scattering by 0.2. From r²SCAN, shallow filled d levels left gaps too narrow, by 1.4 eV in CuCl and 0.5 in ZnO, probably partly because our basis is incomplete. Our DFT code calculates the quasiparticle levels. Our own scripts extrapolate them in plane waves and k-points, interpolate the corrections onto the crystal's denser bands, and for heavy atoms may estimate spin–orbit coupling from its effect in r²SCAN."}, "notes": ["VASP repeated G₀W₀ from r²SCAN on the ground state's structure, with its own PAW files, on 64 k-points. VASP also repeated the runs that extrapolate the basis, up to a cutoff of 400 eV in the screening, on a coarse mesh. The corrections for finer meshes and higher cutoffs are our DFT code's."], "caution": "Some of these results are doubtful; see the notes after them.", "values": {"band_gap_by_G₀W₀_from_r²SCAN_in_eV": 0.28, "least_direct_gap_by_G₀W₀_from_r²SCAN_in_eV": 0.28, "excess_of_the_least_direct_gap_over_the_band_gap_by_G₀W₀_from_r²SCAN_in_eV": 0}, "structure": {"cell": {"a": 6.37}, "sites": [["Sn", "4a", 0, 0, 0], ["Te", "4b", 0.5, 0.5, 0.5]], "relaxed_in": "r²SCAN", "starting_structure": "a measured one from the Crystallography Open Database"}, "notes_on_the_results": {"notes": ["Band gap by G₀W₀: 0.28 eV with VASP's runs in place of those of our DFT code, against 0.27 from our DFT code alone.", "G₀W₀ was repeated only on a coarser k-mesh and with the smaller bases, with no estimate of the repeat's own error. The corrections for finer meshes and for the largest basis are our DFT code's in both results, and are unchecked."]}, "run_times": {"this_calculation": ["VASP, G₀W₀@r²SCAN quasiparticle energies with their ground state, 4 runs (2 atoms): from 37 s (2×2×2 k-mesh, 176 bands, 100 eV screening cutoff) to 6.5 min (2×2×2 k-mesh, 1,200 bands, 400 eV screening cutoff) on 16 vCPUs, summing to 12 min."]}}